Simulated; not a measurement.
{"formula": "K2UO2Br4", "space_group": "C2/m", "property": "Bader charges", "method": {"name": "r²SCAN+rVV10, with Bader's analysis of the density", "program": "our DFT code", "known_error": "In our tests on over 100 crystals, our DFT code's and VASP's mean charges of an element differed by 0.01 e in the median, and by about 0.3 e at most, in perchlorates, where our DFT code's match a calculation with all the electrons."}, "notes": ["A Bader charge is not an oxidation state: in a salt it's usually smaller, and in an alloy it also counts how the atoms share the space.", "Our own script averages the atoms' charges, and gives any maximum of the density on a bond between two like atoms of a non-metal or metalloid to those atoms.", "The values leave out spin–orbit coupling.", "The remaining notes are on the crystal's structure and ground state.", "Where empty 5f levels set the gap, that in r²SCAN+rVV10 can be far narrower than a hybrid functional's, and we haven't tested it against measurement.", "With spin–orbit coupling a gap in r²SCAN+rVV10 is usually too narrow, so it needn't be nearer the real one than the gap without."], "structure": {"cell": {"a": 11.574, "b": 7.823, "c": 5.583, "beta": 93.24}, "sites": [["K", "4i", 0.3471, 0, 0.726], ["U", "2a", 0, 0, 0], ["O", "4i", 0.113, 0, 0.2264], ["Br", "8j", 0.1179, 0.2627, 0.7632]], "relaxed_in": "r²SCAN+rVV10", "starting_structure": "a calculated one, made by putting other elements into a structure from the Materials Project or the Crystallography Open Database and relaxing it with the learned potential PET-OMat"}, "values": {"mean_charges_e": {"K": 0.87, "U": 2.77, "O": -0.92, "Br": -0.67}, "mean_basin_volumes_Å3": {"K": 22.2, "U": 16.9, "O": 18.8, "Br": 38.4}}, "ground_state": {"method": "r²SCAN+rVV10", "program": "our DFT code", "energy_above_hull_meV_per_atom": 0, "magnetic_order": "none"}, "run_times": {"this_property": ["Our DFT code, r²SCAN+rVV10 single point with Bader charges (9 atoms, 180 k-points): 12 s on 16 vCPUs (Intel Xeon)."]}}